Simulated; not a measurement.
{"formula": "MoIrP", "space_group": "Pnma", "property": "plasma frequency and Fermi velocity", "method": {"name": "r²SCAN", "program": "The DFT code and BoltzTraP2 26.3.1", "known_error": "In our tests on 28 metals, its plasma frequencies missed the measured ones by 13% in the median and were mostly too high, most of all in the magnets Fe and FeSn, at 1.7 and 2.6 times the measured."}, "notes": ["BoltzTraP2 interpolated the bands from 540 irreducible k-points. The sums over the Fermi surface are at 300 K, without spin–orbit coupling. The plasma frequency is Drude's, unscreened. All electrons are taken to have one mean free path λ, which isn't calculated. Correlations that make electrons heavier are left out."], "caution": "Some of these results are doubtful; see the notes after them.", "values": {"plasma_frequency_eV": 1.28, "rms_fermi_velocity_1e5_m_per_s": 2.09, "resistivity_times_mean_free_path_1e-16_ohm_m2": 71.8, "lowest_plasma_frequency_eV": 1.05, "highest_plasma_frequency_eV": 1.57, "resistivity_times_mean_free_path_along_best_axis_1e-16_ohm_m2": 50.0, "resistivity_times_mean_free_path_along_worst_axis_1e-16_ohm_m2": 99.6}, "structure": {"cell": {"a": 6.009, "b": 3.973, "c": 6.96}, "sites": [["Mo", "4c", 0.0356, 0.25, 0.1587], ["Ir", "4c", 0.1352, 0.25, 0.5755], ["P", "4c", 0.2502, 0.25, 0.8853]], "relaxed_in": "r²SCAN", "starting_structure": "a calculated one from the Alexandria database"}, "ground_state": {"method": "r²SCAN", "program": "dft", "energy_above_hull_meV_per_atom": 47, "magnetic_order": "none"}, "notes_on_the_results": {"notes": ["The plasma frequency is 1.57 eV along b, 1.16 along c and 1.05 along a, with a root mean square of 1.28. On their own k-mesh, these sums have 0.20 states per eV and atom at the Fermi level.", "The resistivity times λ is 50.0 × 10⁻¹⁶ Ω m² along b, 85.4 along a and 99.6 along c, with a harmonic mean of 71.8.", "In this method it has few carriers, whose number rests on a slight overlap of the bands, so these figures are only rough.", "The remaining notes are on the crystal's structure and ground state.", "The ground state's bands, in r²SCAN, touch or overlap only slightly, and that functional can close a real gap."]}, "run_times": {"this_property": ["r²SCAN single point with band energies, 5 runs (12 atoms, 280 k-points): from 8 s (bands at 90 k-points) to 18 s (bands at 540 k-points) on 16 vCPUs (AMD EPYC), summing to 67 s.", "BoltzTraP2, band interpolation and Boltzmann transport, 3 runs (12 atoms, 6 bands): from 2 s (90 irreducible k-points) to 3 s (540 irreducible k-points) on 4 vCPUs (Intel Xeon), summing to 8 s.", "Together these used 18 vCPU-minutes."]}}